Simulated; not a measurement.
{"formula": "K3FeV2O8", "space_group": "P-3m1", "property": "Bader charges", "method": {"name": "r²SCAN+U (U = 2.5 eV on Fe and 1 eV on V), with Bader's analysis of the density", "program": "our DFT code", "known_error": "In our tests on over 100 crystals, our DFT code's and VASP's mean charges of an element differed by 0.01 e in the median, and by about 0.3 e at most, in perchlorates, where our DFT code's match a calculation with all the electrons."}, "notes": ["Sites are numbered by element in the order of the structure's list, and are given only where an element's atoms differ by 0.05 e or more.", "A Bader charge is not an oxidation state: in a salt it's usually smaller, and in an alloy it also counts how the atoms share the space.", "Our own script averages the atoms' charges, and gives any maximum of the density on a bond between two like atoms of a non-metal or metalloid to those atoms.", "The remaining notes are on the crystal's structure and ground state.", "In our tests on oxides, the gap in r²SCAN with a U missed measured ones by 0.5 eV on average, and was about as often too wide as too narrow.", "r²SCAN+U can choose the wrong magnetic order, or give one to a crystal that really has none."], "caution": "The crystal's structure or ground state is in some doubt; see the notes after the results.", "values": {"mean_charges_e": {"K": 0.86, "Fe": 2.02, "V": 2.24, "O": -1.14}, "charges_of_unlike_sites_e": {"O1": -1.02, "O2": -1.17}, "mean_basin_volumes_Å3": {"K": 18.3, "Fe": 7.6, "V": 7.4, "O": 15.9}}, "structure": {"cell": {"a": 5.654, "c": 7.372}, "sites": [["K", "1a", 0, 0, 0], ["K", "2d", "1/3", "2/3", 0.3154], ["Fe", "1b", 0, 0, 0.5], ["V", "2d", "1/3", "2/3", 0.7437], ["O", "2d", "1/3", "2/3", 0.967], ["O", "6i", 0.1671, 0.8329, 0.662]], "relaxed_in": "r²SCAN+U (U = 2.5 eV on Fe and 1 eV on V)", "starting_structure": "a guess, made by putting other elements into another crystal's structure, and relaxing or resizing it with learned potentials"}, "ground_state": {"method": "r²SCAN+U", "program": "our DFT code", "energy_above_hull_meV_per_atom": 0, "magnetic_order": "ferromagnetic", "kind_of_order_is_decided_in_this_method": false}, "notes_on_the_results": {"notes": ["The remaining notes are on the crystal's structure and ground state.", "The magnetic order is undecided, since the lowest states are too close to rank with confidence.", "The gap depends on the order: in r²SCAN+U and on the same k-points, another state, with opposed spins and no net moment, has a gap that is 0.17 eV wider."]}, "run_times": {"this_property": ["Our DFT code, r²SCAN+U single point with Bader charges (14 atoms, 288 k-points, spin-polarised): 21 s on 16 vCPUs (Intel Xeon)."]}}